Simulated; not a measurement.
{"formula": "Sc4IrZn2Al", "space_group": "R-3m", "property": "plasma frequency and Fermi velocity", "method": {"name": "r²SCAN", "program": "The DFT code and BoltzTraP2 26.3.1", "known_error": "In our tests on 28 metals, its plasma frequencies missed the measured ones by 13% in the median and were mostly too high, most of all in the magnets Fe and FeSn, at 1.7 and 2.6 times the measured."}, "notes": ["BoltzTraP2 interpolated the bands from 396 irreducible k-points. The sums over the Fermi surface are at 300 K, without spin–orbit coupling. The plasma frequency is Drude's, unscreened. All electrons are taken to have one mean free path λ, which isn't calculated. Correlations that make electrons heavier are left out."], "values": {"plasma_frequency_eV": 3.09, "rms_fermi_velocity_1e5_m_per_s": 3.43, "resistivity_times_mean_free_path_1e-16_ohm_m2": 19.4, "lowest_plasma_frequency_eV": 2.93, "highest_plasma_frequency_eV": 3.17, "resistivity_times_mean_free_path_along_best_axis_1e-16_ohm_m2": 18.7, "resistivity_times_mean_free_path_along_worst_axis_1e-16_ohm_m2": 21.2}, "structure": {"cell": {"a": 4.686, "c": 22.864}, "sites": [["Sc", "6c", 0, 0, 0.1191], ["Sc", "6c", 0, 0, 0.3704], ["Ir", "3a", 0, 0, 0], ["Zn", "6c", 0, 0, 0.2446], ["Al", "3b", 0, 0, 0.5]], "relaxed_in": "r²SCAN", "starting_structure": "a calculated one from the Alexandria database"}, "ground_state": {"method": "r²SCAN", "program": "dft", "energy_above_hull_meV_per_atom": 6, "magnetic_order": "none"}, "notes_on_the_results": {"notes": ["The plasma frequency is 3.17 eV in the ab plane and 2.93 along c, with a root mean square of 3.09. On their own k-mesh, these sums have 0.56 states per eV and atom at the Fermi level.", "The resistivity times λ is 18.7 × 10⁻¹⁶ Ω m² in the ab plane and 21.2 along c, with a harmonic mean of 19.4."]}, "run_times": {"this_property": ["r²SCAN single point with band energies, 2 runs (8 atoms, 338 k-points): 14 s (bands at 58 k-points) and 19 s (bands at 144 k-points) on 4 vCPUs (AMD EPYC).", "r²SCAN single point with band energies, 3 runs (8 atoms, 338 k-points): from 11 s (bands at 396 k-points) to 14 s (bands at 320 k-points) on 16 vCPUs (AMD EPYC), summing to 37 s.", "BoltzTraP2, band interpolation and Boltzmann transport, 3 runs (8 atoms, 4 bands): from 4 s (58 irreducible k-points) to 4 s (396 irreducible k-points) on 4 vCPUs (AMD EPYC), summing to 12 s.", "Together these used 13 vCPU-minutes."]}}